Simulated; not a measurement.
{"formula": "C20H26FNO2", "space_group": "P1", "property": "relaxed structure and formation energy", "method": {"name": "r²SCAN+rVV10", "program": "dft", "known_error": "On molecular and organic crystals with hydrogen in our tests, none with a Hubbard U, it put 14 formation energies 0.1 eV per atom below their measured enthalpies, and made volumes 5% too small, on average. Its competing phases and elements may have used any of our builds. Put on one zero, their energies agreed within 0.13 meV per atom in nine of ten, but about one magnetic run in fifty ended in another state."}, "notes": ["The hull is built from a list of measured and predicted phases of these elements, in the same method. Most of those were relaxed by a learned potential and then loosely by DFT, which in a few left the potential's cell as it was.", "The formation energy leaves out zero-point energy, which matters with so much hydrogen.", "The cohesive energy is relative to free atoms, and not to free molecules.", "An organic compound can lie far above the hull and still keep, since its bonds change only over high barriers.", "The groups are judged by their atoms' distances, and leave out bonds to metals.", "A label such as C1 counts that element's sites, in the structure's order.", "The formation energy is relative to graphite, H₂ molecules, O₂ molecules, N₂ molecules and F₂ molecules.", "Our list of phases has no other structure of this formula, so none was compared.", "In a crystal of molecules, the gap in r²SCAN+rVV10 was typically 35 to 45% narrower than by G₀W₀ in our tests."], "structure": {"cell": {"a": 6.221, "b": 8.515, "c": 9.247, "alpha": 111.9, "beta": 103.56, "gamma": 96.55}, "sites": [["C", "1a", 0, 0, 0], ["C", "1a", 0.0094, 0.4787, 0.9055], ["C", "1a", 0.0003, 0.044, 0.2839], ["C", "1a", 0.0508, 0.2928, 0.8679], ["C", "1a", 0.2824, 0.807, 0.5277], ["C", "1a", 0.4408, 0.41, 0.2796], ["C", "1a", 0.4894, 0.4005, 0.555], ["C", "1a", 0.5105, 0.9368, 0.6158], ["C", "1a", 0.5091, 0.9635, 0.899], ["C", "1a", 0.5851, 0.4331, 0.4439], ["C", "1a", 0.6226, 0.4208, 0.707], ["C", "1a", 0.6513, 0.92, 0.4982], ["C", "1a", 0.6345, 0.9144, 0.7697], ["C", "1a", 0.6323, 0.9523, 0.0569], ["C", "1a", 0.8207, 0.4903, 0.4906], ["C", "1a", 0.857, 0.4745, 0.7494], ["C", "1a", 0.8814, 0.0122, 0.8428], ["C", "1a", 0.8763, 0.059, 0.1286], ["C", "1a", 0.9123, 0.5345, 0.0415], ["C", "1a", 0.9563, 0.5104, 0.6416], ["H", "1a", 0.0093, 0.8639, 0.9699], ["H", "1a", -0.0309, 0.9086, 0.267], ["H", "1a", 0.1386, 0.5546, 0.6763], ["H", "1a", 0.1836, 0.0915, 0.3174], ["H", "1a", 0.1749, 0.0751, 0.047], ["H", "1a", 0.2001, 0.815, 0.4137], ["H", "1a", 0.1654, 0.8293, 0.6009], ["H", "1a", 0.2612, 0.3678, 0.2637], ["H", "1a", 0.3053, 0.6742, 0.498], ["H", "1a", 0.307, 0.3578, 0.5224], ["H", "1a", 0.3395, 0.879, 0.8483], ["H", "1a", 0.4875, 0.3141, 0.1816], ["H", "1a", 0.4774, 0.0677, 0.6563], ["H", "1a", 0.4659, 0.5306, 0.2631], ["H", "1a", 0.485, 0.0955, 0.9245], ["H", "1a", 0.5425, 0.3934, 0.7899], ["H", "1a", 0.5516, 0.924, 0.3859], ["H", "1a", 0.5395, 0.9958, 0.1466], ["H", "1a", 0.6421, 0.7768, 0.7326], ["H", "1a", 0.707, 0.7973, 0.464], ["H", "1a", 0.6354, 0.8167, 0.0342], ["H", "1a", 0.8026, 0.025, 0.5498], ["H", "1a", 0.8978, 0.5202, 0.4074], ["H", "1a", 0.8717, 0.1958, 0.1571], ["H", "1a", 0.9424, 0.1177, 0.3866], ["H", "1a", 0.9758, 0.9721, 0.7547], ["O", "1a", 0.2112, 0.2499, 0.8251], ["O", "1a", 0.8814, 0.1974, 0.8816], ["N", "1a", 0.8381, 0.5785, 0.1496], ["F", "1a", 0.218, 0.5895, 0.9534]], "relaxed_in": "r²SCAN+rVV10", "before_relaxation": {"source": "a measured one from the Crystallography Open Database", "space_group": "P1", "cell": {"a": 6.411, "b": 8.739, "c": 9.404, "alpha": 111, "beta": 103.23, "gamma": 97.33}, "sites": [["C", "1a", 0, 0, 0], ["C", "1a", 0.002, 0.471, 0.911], ["C", "1a", 0.013, 0.031, 0.28], ["C", "1a", 0.053, 0.294, 0.879], ["C", "1a", 0.287, 0.818, 0.552], ["C", "1a", 0.444, 0.411, 0.303], ["C", "1a", 0.495, 0.404, 0.578], ["C", "1a", 0.51, 0.944, 0.633], ["C", "1a", 0.524, 0.963, 0.913], ["C", "1a", 0.586, 0.433, 0.462], ["C", "1a", 0.626, 0.421, 0.721], ["C", "1a", 0.636, 0.927, 0.509], ["C", "1a", 0.639, 0.92, 0.78], ["C", "1a", 0.649, 0.946, 0.061], ["C", "1a", 0.81, 0.488, 0.509], ["C", "1a", 0.853, 0.47, 0.764], ["C", "1a", 0.881, 0.016, 0.849], ["C", "1a", 0.885, 0.05, 0.13], ["C", "1a", 0.912, 0.524, 0.051], ["C", "1a", 0.945, 0.504, 0.652], ["H", "1a", 0.0195, 0.8852, 0.976], ["H", "1a", 0.0613, 0.9231, 0.2483], ["H", "1a", 0.1009, 0.5362, 0.6738], ["H", "1a", 0.1515, 0.1166, 0.3346], ["H", "1a", 0.1533, 0.0697, 0.0419], ["H", "1a", 0.1674, 0.8406, 0.4646], ["H", "1a", 0.2282, 0.8132, 0.6335], ["H", "1a", 0.3014, 0.3944, 0.2847], ["H", "1a", 0.3162, 0.7085, 0.498], ["H", "1a", 0.3405, 0.3701, 0.5536], ["H", "1a", 0.3828, 0.8888, 0.8713], ["H", "1a", 0.4788, 0.3176, 0.2298], ["H", "1a", 0.4827, 0.0521, 0.6657], ["H", "1a", 0.499, 0.5106, 0.2919], ["H", "1a", 0.5088, 0.0758, 0.9405], ["H", "1a", 0.5572, 0.3945, 0.7898], ["H", "1a", 0.5722, 0.9617, 0.4312], ["H", "1a", 0.5836, 0.9786, 0.1437], ["H", "1a", 0.6425, 0.8031, 0.7478], ["H", "1a", 0.6554, 0.8127, 0.4591], ["H", "1a", 0.6612, 0.8294, 0.0375], ["H", "1a", 0.8126, 0.0139, 0.5862], ["H", "1a", 0.8758, 0.5147, 0.4359], ["H", "1a", 0.8874, 0.1654, 0.1606], ["H", "1a", 0.9199, 0.0337, 0.3647], ["H", "1a", 0.9654, 0.9799, 0.7454], ["O", "1a", 0.206, 0.254, 0.842], ["O", "1a", 0.878, 0.196, 0.888], ["N", "1a", 0.848, 0.567, 0.158], ["F", "1a", 0.206, 0.582, 0.96]]}}, "values": {"formation_energy_eV_per_atom": -0.195, "energy_above_hull_meV_per_atom": 165, "cohesive_energy_eV_per_atom": 4.72, "band_gap_eV": 4.39, "gap_is_direct": true, "least_direct_gap_eV": 4.39, "density_g_per_cm3": 1.28, "volume_Å3_per_atom": 8.61, "magnetic_order": "none", "covalent_groups_of_non_metals_per_formula_unit": {"C20H26FNO2": 1}, "dimensions_of_bonding": 0, "is_polar": true, "nearest_neighbours_Å": {"C–H": 1.08, "C–N": 1.15, "C–O": 1.2, "C–F": 1.38, "C–C": 1.39}, "neighbours": {"C1, C9 and C14": "2 H at 1.09 to 1.10 Å (106° apart) and 2 C at 1.51 to 1.53 Å (C–C–C 112 to 113°)", "C2": "1 F at 1.38 Å and 3 C (1 at 1.47, 1 at 1.52 and 1 at 1.55 Å)", "C3, C5, C6 and C12": "3 H at 1.09 Å and 1 C at 1.50 to 1.53 Å", "C4": "2 O at 1.20 and 1.32 Å (129° apart) and 1 C at 1.55 Å", "C7, C11, C15 and C20": "1 H at 1.08 to 1.09 Å and 2 C at 1.39 to 1.40 Å (C–C–C 119 to 122°)", "C8, C13 and C18": "1 H at 1.10 Å and 3 C at 1.52 to 1.54 Å", "C10 and C16": "3 C at 1.39 to 1.52 Å", "C17": "1 H at 1.09 Å, 1 O at 1.48 Å and 2 C at 1.51 and 1.52 Å", "C19": "1 N at 1.15 Å and 1 C at 1.47 Å (N–C–C 179°)", "H1, H2, H3, H4, H5, H6, H7, H8, H9, H10, H11, H12, H13, H14, H15, H16, H17, H18, H19, H20, H21, H22, H23, H24, H25 and H26": "1 C at 1.08 to 1.10 Å", "O1": "1 C at 1.20 Å", "O2": "2 C at 1.32 and 1.48 Å (118° apart)", "N": "1 C at 1.15 Å", "F": "1 C at 1.38 Å"}, "lowest_mixture_of_other_formulas": [{"formula": "CH4", "space_group": "I-43m", "share_of_atoms": 0.45, "formation_energy_eV_per_atom": -0.258, "structure_is_from": "the Materials Project"}, {"formula": "C", "share_of_atoms": 0.31}, {"formula": "H2O", "space_group": "R-3", "share_of_atoms": 0.12, "formation_energy_eV_per_atom": -1.067, "structure_is_from": "the Materials Project"}, {"formula": "NH4F", "space_group": "P-43m", "share_of_atoms": 0.12, "formation_energy_eV_per_atom": -0.962, "structure_is_from": "our own calculations"}], "energy_above_that_mixture_meV_per_atom": 165}, "measured": ["Measured at 150 K: a = 6.411 Å, b = 8.739 Å, c = 9.404 Å, α = 111.00°, β = 103.23° and γ = 97.33° (Takahashi et al., Chemical Communications, 2000; COD 7110921). The relaxed volume is 7.6% smaller. In the measured cell, the relaxed fractional coordinates put every atom but H within 0.19 Å of its measured place, and every H within 0.73 Å. A measured place of H is often rough, above all where it was found with X-rays, which hardly see H and put it too near the atom that it is bonded to."], "notes_on_the_results": {"notes": ["DFT reaches this structure both by itself and after a learned potential has taken the relaxation's first steps. No distortion of lower symmetry was looked for, except any that an order of spins or orbitals brings, so the crystal may be unstable against one.", "Its volume ends 8% smaller than in the measured structure from which it began. The calculation leaves out thermal and zero-point expansion.", "The strongest bonds, judged by their lengths, form separate C₂₀H₂₆O₂NF groups, and the shortest contact between those is H–H at 2.17 Å. Between atoms other than H it is C–N at 3.39 Å.", "The NH₄F in the mixture lies 11 meV per atom below a measured form, which is in space group P6_3mc (COD 2107259).", "No moments survive from a start with parallel spins.", "The band gap is direct, at the zone-boundary point k = (0.5, −0.5, 0). The valence bands are as high at a point near k = (0.39, −0.18, 0.02), to within 0.01 eV. Here k is in the reciprocal axes of the conventional cell."]}, "run_times": {"relaxation_and_ground_state": ["The learned potential PET-MAD, first guess at the structure, which DFT may not use (50 atoms): 50 s on 4 vCPUs (AMD EPYC).", "r²SCAN+rVV10 single point, 2 runs (50 atoms, 36 k-points, spin-polarised): 23 to 38 s each on 16 vCPUs.", "r²SCAN+rVV10 relaxation, 4 runs (50 atoms): from 18 s (36 k-points, 2 steps) to 36 s (36 k-points, 13 steps) on 16 vCPUs, summing to 1.8 min.", "r²SCAN+rVV10 single point with band energies, 3 runs (50 atoms, 36 k-points): from 17 s (bands at 15 k-points) to 29 s (bands at 146 k-points) on 16 vCPUs (AMD EPYC), summing to 69 s.", "Together these used 67 vCPU-minutes."]}}